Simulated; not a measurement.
{"property": "adsorption energy", "adsorbate": "CF4", "adsorbate_name": "carbon tetrafluoride", "adsorbate_formula": "CF4", "surface": "a free monolayer of WS₂", "series": ["Adsorption of the fluoromethanes on a free monolayer of WS₂, changing the number of F", "Adsorption of the fluorocarbons on a free monolayer of WS₂, changing the carbon frame", "Adsorption of compounds of C on a free monolayer of WS₂, changing the ligands", "Adsorption of CF4 on layered materials, changing the material"], "definition": "The energy of the slab with one adsorbate, less those of the relaxed clean slab and the free adsorbate, so that a negative one means binding. It has no zero-point, thermal or spin–orbit term.", "method": "Plane-wave PAW DFT, with a dipole correction and Gaussian smearing of 0.01 eV, extrapolated to none. r²SCAN+rVV10 relaxed the slabs at a cutoff of 570 eV with a shifted 2×2 mesh. rev-vdW-DF2, RPBE-D3, HSE06-D3 and ωB97M-V are self-consistent single points on those structures, at 510 eV (570 for ωB97M-V). D3 is the dftd3 library's, with zero damping for RPBE and Becke–Johnson damping for HSE06. The free adsorbate is in a box, at Γ. The DFT code's cutoffs are the middle of a smooth edge, and its single points have its search for lower electronic states. The slab's runs have no spin, and that with the adsorbate was tested for a magnetic state.", "slab": "The sheet has the bulk crystal's lattice, and one atom is held so that it can't drift. Its cell has 32 S and 16 W, and one adsorbate on one side, which is 0.72 per nm².", "search": "The learned potential PET-MAD with D3 and another learned potential proposed poses from 208 starts and 48 further moves. DFT took a few steps in 10 trials, and went on to relax 4. The search was for the whole molecule, and didn't look for its reactions, whose products may lie much lower. Starts were put in contact, so a barrier may lie between the gas and a structure here.", "known_errors": "Against 9 measured energies of hydrocarbons, N₂ and CO on graphite or graphene, r²SCAN+rVV10 passed our check. It missed them by 0.01 eV on average (3% of their mean), and changes between like cases by 0.02 eV (7%). The other methods' errors in the energies were 6% in rev-vdW-DF2 and 6% in RPBE-D3. None of those adsorbates had F, so this case counts as unchecked. In 76 adsorptions of molecules on silicon and, less often, its oxide and nitride, mostly weak ones, the mean differences from our values corrected to CCSD(T) were 8% (0.05 eV) for r²SCAN+rVV10, 10% for rev-vdW-DF2, 12% for ωB97M-V, 15% for RPBE-D3 and 17% for HSE06-D3. In 70 random cases, two searches that were at least as thorough as this one differed by over 0.05 eV in five (by up to 1.2 eV, or about 50%), and in a sixth only one of them found a minimum with the molecule whole. So a lower structure is missed in a few per cent or more. In 25 cases, 1.3 to 2 times the area moved the energy by 0.02 eV on average (1%), and 0.19 at most. In 27 cases on nine crystalline faces, a slab half as thick again moved it by 0.01 eV on average (1%) and 0.08 at most, but on rutile TiO₂(110) the thickness moved it by up to 0.3 eV (12%).", "adsorption_energy_eV": {"r²SCAN+rVV10": -0.19, "rev-vdW-DF2": -0.15, "RPBE-D3": -0.13, "HSE06-D3": -0.18, "ωB97M-V": -0.2}, "agreement": "The 5 functionals agree on the sign. They span 0.07 eV, or 37% of r²SCAN+rVV10's value.", "in_r²SCAN+rVV10": {"geometry": {"about": "A bond here is a distance within 0.4 Å of the sum of two covalent radii, or 0.3 Å with H.", "binding": "No atom of it is within bonding distance of the surface, and it has no ordinary hydrogen bond.", "pair_that_comes_nearest_to_a_bond_ang": {"adsorbate F to surface S": 3.43}, "height_of_its_lowest_F_over_the_outermost_S_ang": 3.03, "its_most_changed_bonds_free_and_adsorbed_ang": {"C–F": [[1.324, 1.323], [1.324, 1.325], [1.324, 1.324], [1.324, 1.324]]}, "largest_move_in_the_slab_but_for_H_ang": {"S": 0.0}, "shortest_distance_to_its_periodic_images_ang": 10.52}, "parts_of_the_energy_eV": {"straining_the_slab": 0.0, "straining_the_adsorbate": 0.0, "joining_the_two_in_those_shapes": -0.19}, "rVV10's_term_within_the_whole_eV": -0.15, "bader_charges_e": {"net_on_the_adsorbate's_atoms": -0.02}, "dipole_of_the_free_adsorbate_debye": 0.0, "shift_of_the_vacuum_level_on_adsorption_eV": -0.03, "vibrations": {"about": "Harmonic and unscaled. The slab is fixed. Modes against the surface are rough, and those under 100 cm⁻¹ aren't listed.", "free_per_cm": [1242, 1238, 1238, 901, 623, 623, 623, 429, 429], "adsorbed_per_cm": [1239, 1227, 1227, 900, 622, 622, 621, 429, 429], "change_of_zero_point_energy_on_adsorption_eV": 0.01}, "structure": {"about": "In Å, from the slab's nearest atom, with z along the outward normal.", "cell_ang": [[12.682, 0.0, 0.0], [-6.341, 10.983, 0.0], [0.0, 0.0, 20.0]], "adsorbate": ["C -1.58 -0.90 3.48", "F -0.50 -1.54 3.04", "F -1.57 -0.89 4.81", "F -1.56 0.34 3.03", "F -2.67 -1.52 3.05"], "nearest_atoms_of_the_slab": ["S 0.00 0.00 0.00", "S -1.59 -2.75 0.00", "S -3.17 0.00 0.00", "S -1.59 2.74 0.00", "S 1.58 -2.74 0.00", "S -4.76 -2.74 0.00", "W -1.59 0.92 -1.56", "W 0.00 -1.83 -1.56", "W -3.17 -1.83 -1.56", "S 1.58 2.75 0.00"]}}, "orbital_levels_from_the_vacuum_eV": {"about": "A thin slab's edges differ from a thick crystal's, and may be those of either face. An empty level within 1.2 eV of the vacuum is left out.", "r²SCAN+rVV10": {"clean_slab_over_the_whole_zone": {"highest_filled": -5.95, "lowest_empty": -3.98}, "free_adsorbate": {"highest_filled": -10.92}, "clean_slab_on_the_mesh": {"highest_filled": -6.01, "lowest_empty": -3.9}, "with_the_adsorbate_on_the_mesh": {"highest_filled": -5.98, "lowest_empty": -3.87, "shares_of_those_on_the_adsorbate": [0.0, 0.0]}}, "HSE06": {"clean_slab_over_the_whole_zone": {"highest_filled": -6.12, "lowest_empty": -3.79}, "free_adsorbate": {"highest_filled": -12.25}, "clean_slab_on_the_mesh": {"highest_filled": -6.19, "lowest_empty": -3.69}, "with_the_adsorbate_on_the_mesh": {"highest_filled": -6.16, "lowest_empty": -3.67, "shares_of_those_on_the_adsorbate": [0.0, 0.0]}}}, "runs_below": "They are those on the slab with its adsorbate, and any that ran out of memory. The references' had like inputs, and are left out with their warnings. The first steps were stopped after six on purpose, which the DFT code can call a failure.", "run_times": ["relaxations with a learned potential, and not DFT (53 atoms): 4 s on one shared H100.", "search for poses with the learned potential PET-MAD-S 1.6.0 and D3 (53 atoms): 690 s on 16 vCPUs (AMD EPYC).", "r²SCAN+rVV10 first steps from several poses in the DFT code, 3 runs (53 atoms): 219 to 482 s each on 8 vCPUs (AMD EPYC, Intel Xeon).", "r²SCAN+rVV10 relaxation, 4 runs (53 atoms): 35 to 72 s each on 8 vCPUs (AMD EPYC, Intel Xeon).", "r²SCAN+rVV10 forces at displaced structures, for vibrations, in the DFT code (53 atoms): 1,643 s on 8 vCPUs (Intel Xeon).", "r²SCAN+rVV10 single point, 2 runs (53 atoms): 634 to 769 s each on 8 vCPUs (Intel Xeon).", "rev-vdW-DF2 and RPBE single points (53 atoms): 39 s on 8 vCPUs (AMD EPYC).", "HSE06 single point (53 atoms): 1,226 s on 8 vCPUs (Intel Xeon).", "run in the DFT code that needed more memory: 3,020 s on 8 vCPUs (Intel Xeon).", "ωB97M-V single point (53 atoms): 1,297 s on 16 vCPUs (AMD EPYC)."]}